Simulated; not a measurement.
{"fragment": "CH3C(CH2)NC", "formula": "C4H5N", "face": "NiSi(111)", "about": "Part of a network of reactions for the thermal atomic layer deposition of NiSi on itself. The slab was cut from the crystal at rev-vdW-DF2's lattice (a = 5.156, b = 3.364, c = 5.600 Å), and is 8.2 Å thick, with its lowest 57% of atoms held and Ni and Si outermost. In rev-vdW-DF2 it had the lowest surface energy, by only 1 to 3%, of 39 endings of 9 low-index faces that aren't polar, each in its smallest cell, at chemical potentials midway between those of the film's equilibria with its two neighbouring solids. In rev-vdW-DF2's tests of this slab with Cl, CO and an adatom, a finer k-mesh than the energies' moved an energy of adsorption by up to 0.01 eV (0.8%), a wider cell (where the site was the same) by 0.009 eV (0.7%), and more held layers by 0.03 eV (2.3%), where the percentages are of those energies' mean size.", "method": "Plane-wave PAW DFT. rev-vdW-DF2 made the structures and vibrations, from starts that learned potentials proposed, and r²SCAN+rVV10, optB88-vdW and RPBE are single points on those structures. optB88-vdW is close kin to rev-vdW-DF2, so their agreement shows little, and RPBE has no dispersion, so it binds large fragments too weakly. A star marks what is adsorbed. Each fragment is alone in its cell on a clean face, where a film that grows is crowded and rough. Energies are electronic, with no zero-point energy unless they say so. The slab is Ni42Si48, with its lowest 51 atoms held, in a cell of 1.16 nm² by 25 Å, with a dipole correction. Its k-mesh is 2×2 shifted for structures and 3×3 shifted for energies, which are extrapolated from a Gaussian smearing of 0.2 eV. Each energy had a search for lower electronic states. rev-vdW-DF2's also tested for a magnet, and the other methods have spin only where it found one. Free molecules and solids were relaxed in rev-vdW-DF2 too, in cells and meshes of their own, and each method has one cutoff for them and the slab. Atoms count as bonded within 1.22 times the sum of their covalent radii plus 0.1 Å, and hollows of different stacking aren't told apart. Wavenumbers are with the slab held still, so by the reduced mass the stretch of a bond to one of its atoms is too low, by up to about half where that atom is much the lighter.", "search": "The learned potential PET-MAD relaxed 112 starts, which were made by docking it at random sites. It then tried 96 changes to the lowest. Another learned potential relaxed 144 more starts. DFT relaxed 6 of the proposed structures. Its state came from none of those searches' starts, but from a second search or a saddle's descent.", "known_errors": ["Against 9 binding energies of H, O and small molecules on Ru, Rh and Ir, derived from measurements, the mean absolute error was 0.33 eV (29% of the mean size) in rev-vdW-DF2, 0.49 (43%) in r²SCAN+rVV10, 0.33 (29%) in optB88-vdW and 0.29 (25%) in RPBE. In rev-vdW-DF2, all of them were too strong. RPBE's error is mostly that of NH₃ and two alkanes, which it binds too weakly or not at all. In rev-vdW-DF2, 7 differences between them of over 0.2 eV (0.61 on average) were 25% off, and 100% had the right sign. So rev-vdW-DF2 missed our pass mark (0.2 eV and 25%, with differences under 50% off and 85% right in sign). Trends between faces are barely tested. No measured case had a halogen, a precursor or a large ligand, or was on Mo or a compound.", "A random 75 early fragments were searched again, about three times as hard and from another seed. In rev-vdW-DF2 that found a state over 0.1 eV lower (3% of a mean formation energy) in 6 of them, by at most 0.8 eV. The larger ones among them had had about 50 to 65 starts on PET-MAD, where later ones have 112."], "formation_energy_eV": {"reaction": "4 CH4(g) + NH3(g) → CH3C(CH2)NC* + 7 H2(g)", "rev-vdW-DF2": 3.97, "r²SCAN+rVV10": 4.27, "optB88-vdW": 3.99, "RPBE": 5.73, "range": "1.76 eV, 39% of their mean size (0.30 eV without RPBE)", "signs": "agree"}, "in_rev-vdW-DF2": {"bonded": "C to 1 Ni and 1 Si; N to 1 Si; C to 1 Si (×2)", "bonds_to_the_slab_Å": {"C1–Ni(s)": [1.88], "C1–Si(s)": [1.89], "N2–Si(s)": [1.86], "C3–Si(s)": [1.96], "C4–Si(s)": [1.93]}, "own_bonds_Å": {"C1–N2": 1.33, "N2–C3": 1.51, "C3–C4": 1.54, "C3–C7": 1.52}, "bader_charge_e": -2.49, "bader_charges_e": {"C1": -0.31, "N2": -1.38, "C3": -0.28, "C4": -0.63, "C7": 0.03}, "work_function_eV": {"clean": 4.92, "with_it": 4.45}, "d_band_centre_of_the_bonded_atoms_when_clean_eV": -1.9, "largest_move_of_a_slab_atom_Å": 1.05, "poses_and_their_eV_above_it_on_the_structures_mesh": [["C to 1 Ni and 1 Si; N to 1 Si; C to 1 Si (×2)", 0.0], ["C to 1 Ni and 2 Si; C to 1 Si", 0.32], ["C to 1 Ni and 2 Si; C to 1 Si", 0.35], ["C to 1 Ni and 1 Si; N to 1 Si; C to 1 Si (×2)", 0.37], ["C to 2 Si; C to 1 Si", 0.38], ["C to 2 Ni and 2 Si; C to 1 Si", 0.61]], "structure_Å": "C1 0.00 0.00 0.44; N2 1.23 0.30 0.87; C3 1.50 1.72 1.32; C4 2.97 2.01 1.68; H5 3.43 1.18 2.25; H6 3.00 2.90 2.32; C7 0.58 2.07 2.48; H8 0.88 1.50 3.38; H9 0.65 3.14 2.71; H10 -0.47 1.84 2.25; Si(s) -0.52 -1.57 -0.47; Ni(s) -1.39 0.94 -0.40; Si(s) 2.45 -0.43 -0.34; Si(s) 1.10 2.58 -0.39; Si(s) 3.95 2.37 0.05"}, "notes_on_the_results": {"doubts": ["It moves an atom of the slab by 1.05 Å, so it doesn't simply lie on the face as that was cut."]}, "run_times": ["a search for a fragment's poses with the learned potential PET-MAD (100 atoms): 1,047 s on 16 vCPUs (AMD EPYC).", "relaxations with a learned potential, and not DFT (100 atoms): 30 s on one shared H100.", "rev-vdW-DF2 relaxation of a slab, 7 runs (90 to 100 atoms): 40 to 137 s each on 16 vCPUs (AMD EPYC).", "rev-vdW-DF2 single point on a slab, with a search for lower electronic states, 3 runs (90 to 100 atoms): 27 to 376 s each on 16 vCPUs (AMD EPYC, Intel Xeon).", "r²SCAN+rVV10 single point on a slab, with a search for lower electronic states, 2 runs (90 to 100 atoms): 126 to 137 s each on 16 vCPUs (AMD EPYC).", "optB88-vdW single point on a slab, with a search for lower electronic states, 2 runs (90 to 100 atoms): 44 to 45 s each on 16 vCPUs (AMD EPYC).", "RPBE single point on a slab, with a search for lower electronic states, 2 runs (90 to 100 atoms): 29 to 108 s each on 16 vCPUs (AMD EPYC, Intel Xeon).", "rev-vdW-DF2 force constants of an adsorbate by finite differences in the DFT code, 2 runs (100 atoms): 506 to 1,437 s each on 16 vCPUs (AMD EPYC, Intel Xeon)."]}